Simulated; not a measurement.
{"formula": "Ti2V3B6", "space_group": "Cmmm", "property": "optical response and colour of a metal", "method": {"name": "r²SCAN", "program": "dft", "known_error": "In our tests on 21 metals, its reflectance near 633 nm missed the measured one by 4 percentage points in the median, but by 19 to 28 in copper, TiN and AuAl₂, and in an earlier test by 38 in VN."}, "notes": ["The spectrum is that of independent particles, without local fields or spin–orbit coupling. The free electrons' damping isn't calculated, but taken as 0.1 eV. The transitions between bands are smeared by 0.1 eV, and their lifetimes, which would smooth peaks and dips, are left out.", "A reflectance is a flat surface's at normal incidence, and the colour is that of its mirror reflection in daylight. They and ε are means over polarisations. The film is free-standing and has that mean ε, and the sunlight is AM1.5G. The sphere is far smaller than the wavelength, and a value for a range is a mean over photon energy.", "The lowest plasmon is taken as the first energy at which ε₁ rises through zero with an ε₂ under 2, or under 5 if that zero is sharp. The strongest peak of energy loss can lie far higher. Over 8 eV ε₁ often grazes zero, so the plasmon can be many eV wide, and another zero could have counted. Its energy hasn't been tested against measurement."], "values": {"unscreened_plasma_energy_of_free_electrons_eV": 3.14, "least_unscreened_plasma_energy_over_polarisations_eV": 2.38, "polarisation_of_plasmon_and_onset": "along a", "lowest_plasmon_eV": 22.87, "interband_onset_eV": null, "reflectance_percent": {"450 nm": 48, "550 nm": 49, "633 nm": 51, "650 nm": 51}, "permittivity_at_633_nm": {"ε1": 3.8, "ε2": 20}, "interband_ε2": {"0.5 eV": 63, "0.75 eV": 47, "1 eV": 41, "1.25 eV": 29, "1.5 eV": 24, "2 eV": 19, "3 eV": 17, "5 eV": 11}, "colour_CIELAB": {"L*": 76, "a*": 1, "b*": 1, "C*": 2}, "sunlight_absorbed_by_an_opaque_piece_percent": 45, "daylight_through_a_10_nm_film_percent": 24, "width_of_hyperbolic_range_eV": 0.0, "absorption_of_a_small_sphere_in_water_um2_per_um3": {"400 to 700 nm": 12, "700 to 1350 nm": 5.0}, "mean_interband_ε2_from_800_to_2500_nm": 39}, "structure": {"cell": {"a": 2.993, "b": 21.623, "c": 3.111}, "sites": [["Ti", "4i", 0, 0.3833, 0], ["V", "2a", 0, 0, 0], ["V", "4j", 0, 0.196, 0.5], ["B", "4i", 0, 0.2727, 0], ["B", "4j", 0, 0.082, 0.5], ["B", "4j", 0, 0.4602, 0.5]], "relaxed_in": "r²SCAN", "starting_structure": "a calculated one from the Open Quantum Materials Database"}, "ground_state": {"method": "r²SCAN", "program": "dft", "energy_above_hull_meV_per_atom": 62, "magnetic_order": "none"}, "notes_on_the_results": {"notes": ["The free electrons' plasma energy is 3.14 eV (3.6 along a, 2.4 along b and 3.3 along c). The plasmon is given for light polarised along a, where the crystal conducts best. That polarisation's ε₁ first rises through zero at 1.46 eV, but with an ε₂ of 23 that is too damped to count as a plasmon. The lowest zero that is sharp, or has little loss, is the plasmon at 22.87 eV.", "For light polarised along a, the ε₂ of the transitions between bands is already over 1 at 0.3 eV, the lowest energy that is looked at, so no onset is given. A clear window, in which it stays under 1 just above the plasmon, is looked for only where the plasmon lies under 5 eV.", "At 633 nm, depending on the polarisation, it reflects 48% along a, 53% along b and 51% along c, a contrast of 5 points.", "The absorption of a small sphere of it in water has no strong, clear peak between 0.5 and 5 eV, but rises to 48 μm² per μm³ by 5 eV. The sphere's plasmon needs ε₁ near −3.5 and a small ε₂.", "From 3.44 eV to 4.88 eV, ε₁ is negative for one polarisation and positive for another, and that is the widest of several such stretches. But to count as hyperbolic it has to be larger in size than ε₂ in both, and no such range is 0.05 eV wide. Within that stretch it comes nearest at 4.42 eV, where ε is −0.86 + 12i along a, 1.8 + 13i along b and −1.7 + 12i along c."]}, "run_times": {"this_property": ["r²SCAN single point with independent-particle optics (11 atoms, 630 k-points, 315-point k-mesh for the optics, 103 bands, k·p interpolation between the k-points): 96 s on 4 vCPUs (AMD EPYC)."]}}